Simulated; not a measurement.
{"material": "amorphous H₃₀Si₂₉N₂₇C₁₄ at 2.212 g/cm³", "family": "covalent amorphous films", "design": {"base": "Si", "second": "H", "second_percent": 30, "third": "N", "third_percent": 27, "fourth": "C", "fourth_percent": 14, "packing": 85}, "nominal_atomic_percent": {"C": 14.0, "H": 30.0, "N": 27.0, "Si": 29.0}, "method": "One cell of this glass, which learned potentials quenched from the melt and DFT then relaxed. One cell's values scatter about the glass's. Springs hindered gas molecules from forming while it was hot, and where there is Si they also hinder any O from bonding to C or H. The density is an input. So fast a quench leaves far more dangling bonds than a real film has, and the composition may really crystallise or unmix. VASP then calculated the cells in r²SCAN+rVV10 at one k-point, without spin. A cell counts as relaxed if no force is over 0.15 eV/Å. A learned potential proposes how the ions follow a strain or a field, and directions in which it slides are pinned. That can leave one cell's modulus a fifth too high. The moduli are Voigt's averages, an upper bound. Neighbours are counted within 0.4 Å of the sum of their covalent radii but not across four-membered rings, and their means are over the atoms other than hydrogen. The mean bond length averages each kind of bond's median, and leaves out bonds to hydrogen. The formation energy is from the elements' crystals and molecules, whose runs had their own cutoff and k-meshes, with no correction. The electrons' responses are plain r²SCAN's. The spectrum is of independent electrons on a finer mesh, with the empty bands raised by HSE06's shift. The index is at 633 nm, from ε∞ in a finite field, with that spectrum's dispersion. A defect's absorption can pull a cell's index below √ε∞.", "check_against_measurements": {"summary": "Against measurements on deposited films, at their measured densities, this method's mean error, and its root-mean-square error in a change, were: Young's modulus 15% high and 31% (9 cases, and 4 with no value); index 31% high and 76% (10 cases, and 7 with no value); dielectric constant κ 4% low and 23% (13 cases, and 1 with no value). Over amorphous materials of all sorts, they were 1% high and 2% for 50 bond lengths, and 1% high and 13% for 53 coordination numbers. The index did no better than predicting no change. No formation energy or thermal conductivity was compared.", "properties": {"Young's modulus": {"bar": "missed, with an error in a change of 31%, against a bar of 22% and 143% for predicting no change", "least_change_taken_as_resolved": "37%"}, "dielectric constant κ": {"bar": "missed, with an error in a change of 23%, against a bar of 15% and 40% for predicting no change", "least_change_taken_as_resolved": "27%"}, "mean bond length": {"bar": "missed, with an error in a change of 2.7% among films, against a bar of 2% and 22% for predicting no change", "least_change_taken_as_resolved": "4%"}, "mean coordination number": {"bar": "missed, with an error in a change of 13% (15% among films), against a bar of 10% and 69% for predicting no change", "least_change_taken_as_resolved": "17%"}}, "failed": {"refractive index": "an error in a change of 76%, against a bar of 3.5% and 18% for predicting no change"}}, "atoms_in_the_cell": {"C": 18, "H": 38, "N": 34, "Si": 37}, "density_g_per_cm3": 2.212, "youngs_modulus_gpa": 124.998, "mean_coordination": 3.483, "mean_bond_length_angstrom": 1.783, "formation_energy_ev_per_atom": -0.496, "pressure_gpa": -2.951, "static_dielectric_constant": 6.539, "refractive_index": 2.094, "bulk_modulus_gpa": 71.021, "shear_modulus_gpa": 51.795, "electronic_dielectric_constant": 4.054, "hse06_gap_between_levels_at_gamma_ev": 2.404, "failures": [], "structure_from_the_learned_potential": {"cubic_cell_side_angstrom": 10.994, "positions_angstrom": {"C": [[7.996, 5.248, 4.82], [8.259, 9.119, 8.768], [4.662, 1.186, 0.472], [10.006, 9.473, 5.839], [1.093, 5.712, 0.715], [1.592, 0.796, 0.361], [8.725, 9.814, 5.875], [2.288, 5.407, 9.44], [2.717, 9.747, 1.713], [4.411, 0.2, 10.305], [6.615, 8.437, 3.704], [6.737, 4.506, 1.686], [1.342, 5.926, 10.242], [10.265, 2.963, 1.669], [1.89, 10.158, 5.706], [1.949, 0.203, 4.805], [7.885, 3.709, 9.239], [7.965, 0.113, 2.303]], "H": [[7.285, 5.363, 1.293], [7.677, 8.576, 3.916], [9.228, 8.619, 8.649], [0.499, 0.077, 2.985], [10.673, 9.898, 5.105], [5.146, 0.693, 1.318], [6.056, 4.131, 0.925], [0.851, 6.697, 1.127], [6.553, 7.719, 2.881], [10.655, 7.805, 4.426], [10.276, 3.267, 0.625], [0.249, 8.081, 8.51], [8.987, 10.883, 2.608], [7.937, 1.031, 1.724], [7.439, 3.732, 1.982], [6.237, 9.392, 3.35], [0.215, 5.09, 0.885], [9.865, 1.953, 1.709], [0.292, 2.964, 2.052], [7.815, 5.941, 3.979], [0.546, 6.026, 3.154], [3.565, 6.163, 0.902], [10.439, 8.759, 6.532], [0.68, 6.667, 9.802], [7.222, 0.031, 10.347], [8.394, 10.55, 5.147], [7.346, 0.217, 3.187], [9.511, 5.8, 10.152], [6.27, 2.127, 3.364], [7.586, 10.285, 1.699], [7.767, 8.187, 0.372], [5.337, 2.001, 0.182], [9.654, 3.632, 2.273], [10.119, 1.646, 3.804], [6.164, 4.807, 2.561], [9.494, 8.601, 0.958], [7.67, 3.407, 10.276], [5.219, 6.394, 0.222]], "N": [[6.185, 4.803, 6.989], [8.983, 5.847, 7.576], [5.612, 2.01, 8.076], [3.018, 3.601, 0.567], [4.765, 0.671, 4.94], [2.85, 2.518, 8.938], [3.12, 4.979, 3.086], [7.048, 6.499, 9.529], [0.789, 10.674, 8.75], [3.226, 1.984, 2.873], [10.227, 1.891, 4.786], [4.716, 3.478, 4.886], [3.785, 10.11, 2.719], [1.143, 1.568, 6.962], [6.889, 7.59, 6.478], [7.252, 1.918, 5.768], [0.827, 4.205, 7.59], [3.535, 0.051, 7.538], [1.87, 3.268, 4.957], [9.78, 0.029, 10.579], [9.444, 3.302, 6.929], [8.371, 1.054, 8.257], [2.402, 8.942, 9.968], [4.941, 6.32, 4.83], [10.787, 2.318, 9.261], [2.28, 7.316, 4.623], [2.596, 7.886, 7.454], [0.306, 5.57, 5.698], [5.019, 4.324, 9.538], [4.382, 6.864, 8.78], [6.285, 10.48, 7.056], [3.24, 5.116, 6.635], [4.44, 8.947, 5.676], [8.406, 4.088, 4.47]], "Si": [[0.764, 9.076, 9.469], [5.207, 9.445, 10.268], [4.067, 8.523, 1.975], [3.017, 6.244, 7.934], [10.452, 9.54, 0.351], [6.917, 1.093, 7.292], [3.6, 6.581, 3.703], [3.04, 1.96, 1.106], [7.519, 5.948, 6.576], [0.631, 6.71, 4.443], [8.825, 2.71, 5.467], [5.414, 6.006, 9.821], [1.022, 10.538, 1.702], [2.828, 10.356, 10.927], [5.797, 2.087, 4.749], [10.307, 4.833, 6.945], [2.762, 8.485, 5.835], [5.703, 7.829, 5.21], [0.235, 0.825, 10.014], [2.706, 5.08, 1.399], [3.648, 8.44, 8.873], [7.486, 9.16, 7.06], [9.199, 2.568, 8.472], [4.721, 10.541, 6.291], [8.416, 5.496, 9.21], [4.111, 1.224, 8.687], [3.337, 3.919, 9.878], [7.216, 8.194, 9.995], [6.14, 3.661, 8.389], [1.736, 0.02, 7.342], [3.244, 3.411, 3.901], [0.942, 1.803, 5.288], [4.817, 4.898, 5.87], [3.488, 0.444, 3.75], [8.435, 10.838, 9.51], [1.682, 4.534, 6.13], [1.182, 2.685, 8.243]]}}, "structure_relaxed_by_dft": {"cubic_cell_side_angstrom": 10.994, "positions_angstrom": {"C": [[8.013, 5.272, 4.801], [8.247, 9.118, 8.789], [4.665, 1.188, 0.476], [10.01, 9.477, 5.832], [1.058, 5.695, 0.71], [1.591, 0.794, 0.375], [8.722, 9.794, 5.867], [2.27, 5.38, 9.436], [2.699, 9.735, 1.712], [4.421, 0.203, 10.304], [6.638, 8.444, 3.701], [6.736, 4.498, 1.72], [1.323, 5.913, 10.234], [10.268, 2.98, 1.691], [1.878, 10.161, 5.696], [1.941, 0.196, 4.776], [7.891, 3.713, 9.236], [7.97, 0.125, 2.289]], "H": [[7.3, 5.334, 1.297], [7.706, 8.555, 3.909], [9.221, 8.621, 8.658], [0.429, 0.123, 2.967], [10.671, 9.882, 5.076], [5.16, 0.701, 1.321], [6.063, 4.09, 0.965], [0.823, 6.682, 1.133], [6.548, 7.735, 2.87], [10.654, 7.815, 4.425], [10.254, 3.29, 0.646], [0.236, 8.079, 8.473], [8.995, 10.864, 2.568], [7.954, 1.05, 1.714], [7.426, 3.731, 2.07], [6.267, 9.412, 3.36], [0.184, 5.07, 0.903], [9.869, 1.967, 1.744], [0.306, 2.978, 2.052], [7.859, 5.974, 3.958], [0.556, 6.031, 3.129], [3.557, 6.143, 0.871], [10.469, 8.797, 6.55], [0.699, 6.702, 9.815], [7.216, 0.047, 10.355], [8.364, 10.488, 5.106], [7.373, 0.243, 3.191], [9.52, 5.813, 10.173], [6.284, 2.117, 3.351], [7.554, 10.311, 1.686], [7.778, 8.171, 0.396], [5.328, 2.014, 0.179], [9.673, 3.649, 2.314], [10.112, 1.618, 3.805], [6.147, 4.849, 2.57], [9.491, 8.595, 0.943], [7.673, 3.403, 10.273], [5.257, 6.373, 0.275]], "N": [[6.187, 4.807, 6.994], [8.991, 5.85, 7.581], [5.606, 2.014, 8.069], [3.013, 3.592, 0.566], [4.761, 0.672, 4.934], [2.851, 2.501, 8.936], [3.132, 4.984, 3.072], [7.047, 6.495, 9.539], [0.78, 10.681, 8.747], [3.228, 1.986, 2.876], [10.222, 1.901, 4.777], [4.72, 3.479, 4.882], [3.802, 10.097, 2.711], [1.15, 1.579, 6.955], [6.879, 7.593, 6.497], [7.238, 1.924, 5.77], [0.83, 4.208, 7.578], [3.532, 0.051, 7.52], [1.875, 3.275, 4.955], [9.778, 0.029, 10.585], [9.457, 3.301, 6.923], [8.37, 1.057, 8.25], [2.375, 8.952, 9.956], [4.95, 6.32, 4.83], [10.787, 2.319, 9.257], [2.289, 7.31, 4.616], [2.631, 7.872, 7.448], [0.317, 5.579, 5.688], [5.022, 4.315, 9.556], [4.368, 6.846, 8.829], [6.285, 10.484, 7.063], [3.254, 5.107, 6.632], [4.456, 8.942, 5.681], [8.397, 4.092, 4.479]], "Si": [[0.742, 9.075, 9.44], [5.204, 9.435, 10.291], [4.052, 8.518, 1.945], [3.024, 6.224, 7.947], [10.446, 9.542, 0.342], [6.913, 1.099, 7.291], [3.616, 6.572, 3.7], [3.036, 1.957, 1.114], [7.529, 5.948, 6.573], [0.637, 6.712, 4.428], [8.816, 2.714, 5.464], [5.416, 5.997, 9.859], [1.01, 10.552, 1.717], [2.821, 10.356, 10.922], [5.795, 2.086, 4.737], [10.31, 4.839, 6.93], [2.776, 8.49, 5.83], [5.717, 7.833, 5.206], [0.234, 0.833, 10.023], [2.682, 5.077, 1.386], [3.641, 8.424, 8.893], [7.488, 9.159, 7.075], [9.201, 2.571, 8.465], [4.724, 10.54, 6.285], [8.425, 5.504, 9.22], [4.116, 1.213, 8.68], [3.337, 3.903, 9.878], [7.215, 8.185, 10.021], [6.143, 3.668, 8.393], [1.727, 0.026, 7.333], [3.246, 3.411, 3.899], [0.942, 1.806, 5.28], [4.832, 4.898, 5.867], [3.486, 0.428, 3.738], [8.428, 10.847, 9.51], [1.691, 4.54, 6.125], [1.181, 2.689, 8.24]]}}, "run_times": ["melt and quenches on learned NEPs in LAMMPS, and an anneal on PET-MAD-S 1.6, 6 runs (127 to 130 atoms): 3,832 to 4,075 s each on 4 vCPUs (Intel Xeon).", "r²SCAN+rVV10 relaxation in VASP, 6 runs (127 to 130 atoms): 359 to 1,983 s each on 16 vCPUs (AMD EPYC).", "r²SCAN response to a field in VASP, 4 runs (127 to 130 atoms): 887 to 1,617 s each on 16 vCPUs (AMD EPYC, Intel Xeon).", "r²SCAN+rVV10 force constants in VASP, 4 runs (127 to 130 atoms): 515 to 1,048 s each on 16 vCPUs (AMD EPYC, Intel Xeon).", "r²SCAN+rVV10 elastic constants in VASP, 6 runs (127 to 130 atoms): 770 to 1,396 s each on 16 vCPUs (AMD EPYC, Intel Xeon).", "HSE06 levels in VASP, 4 runs (127 to 130 atoms): 107 to 151 s each on 16 vCPUs (AMD EPYC, Intel Xeon).", "r²SCAN optical spectrum in VASP, 4 runs (127 to 130 atoms): 393 to 697 s each on 16 vCPUs (AMD EPYC, Intel Xeon).", "r²SCAN response to a field in VASP (again, by damped steps, as the Born charges had missed their sum rule) (130 atoms): 2,289 s on 16 vCPUs (AMD EPYC)."]}